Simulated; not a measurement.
{"formula": "RaSr3Co4O12", "space_group": "P1", "property": "magnetic ground state among collinear orders", "method": {"name": "r²SCAN+U (U = 2.3 eV on Co)", "program": "dft", "known_error": "On oxides and halides with a U in our tests, it told rightly whether a magnet has a net moment or is an antiferromagnet in 158 of 184, missed measured ordered moments by 0.3 μB on average, and gave an order to 10 of 11 that really have none."}, "notes": ["The moments are spins alone, and a site's is that within a sphere whose radius is about 0.4 of its atom's shortest bond.", "A label such as Co4 counts that element's sites, in the structure's order.", "The values with spin–orbit coupling rest on a further run, with no atom moved and the spins started along c. All the others leave it out.", "Nearly all the compounds of Ra from which the hull is built are copies of like elements' compounds, so a missing competing phase is likelier than usual.", "In our tests on oxides, the gap in r²SCAN with a U missed measured ones by 0.5 eV on average, and was about as often too wide as too narrow.", "With a U, an order of the d orbitals can distort a crystal far more than it really does."], "caution": "Some of these results are doubtful; see the notes after them.", "structure": {"cell": {"a": 4.852, "b": 5.535, "c": 9.487, "alpha": 90.03, "beta": 92.03, "gamma": 90}, "sites": [["Ra", "1a", 0, 0, 0], ["Sr", "1a", 0.013, 0.5003, 0.5023], ["Sr", "1a", 0.4889, 0.499, 0.17], ["Sr", "1a", 0.5257, 0.9998, 0.6663], ["Co", "1a", 0.1956, 0.5, 0.8271], ["Co", "1a", 0.3487, 0.0001, 0.343], ["Co", "1a", 0.6953, 0.5, 0.8272], ["Co", "1a", 0.8491, 0.0005, 0.3424], ["O", "1a", 0.0878, 0.2279, 0.2698], ["O", "1a", 0.0989, 0.7725, 0.2703], ["O", "1a", 0.1214, 0.0008, 0.4931], ["O", "1a", 0.4214, 0.5001, 0.678], ["O", "1a", 0.4572, 0.2777, 0.9047], ["O", "1a", 0.457, 0.7223, 0.9049], ["O", "1a", 0.5762, 0.0003, 0.1916], ["O", "1a", 0.6072, 0.2247, 0.4159], ["O", "1a", 0.6168, 0.7764, 0.4163], ["O", "1a", 0.9303, 0.7204, 0.7484], ["O", "1a", 0.9305, 0.2796, 0.7482], ["O", "1a", 0.9669, 0.5001, 0.9782]], "relaxed_in": "r²SCAN+U (U = 2.3 eV on Co)", "starting_structure": "a guess, made by putting other elements into another crystal's structure, with its cell estimated from like compounds, by learned potentials and a fit to DFT's volumes"}, "values": {"magnetic_order": "antiferromagnetic", "kind_of_order_is_decided_in_this_method": false, "net_moment_μB_per_formula_unit": 0.0, "site_moments_μB": {"Co4": [0.93, -0.93], "Co2": [0.93, -0.93], "Co3": [0.93, -0.93], "Co1": [0.9, -0.9], "O7": [0.08, -0.08], "O3": [0.08, -0.08], "O12": [0.11, -0.11], "O4": [0.09, -0.09], "O11": [0.04, -0.04], "O10": [0.04, -0.04], "O9": [0.07, -0.07], "O5": [0.05, -0.05], "O6": [0.05, -0.05], "O1": [0.09, -0.09]}, "with_spin_orbit": {"sizes_of_spin_moments_μB": {"Co": 0.92}}, "without_it_on_the_same_k_points": {"sizes_of_spin_moments_μB": {"Co": 0.92}}, "list_of_orders": [{"order": "the ground state's order (spins opposed in all of the Co2–Co4 pairs at 2.42 Å, all of the Co1–Co3 pairs at 2.42 Å, half of the Co1–Co2 pairs at 5.44 Å and half of the Co3–Co4 pairs at 5.64 Å)", "energy_meV_per_magnetic_atom": -2.3}, {"order": "spins opposed in none of the Co2–Co4 pairs at 2.42 Å, all of the Co1–Co3 pairs at 2.42 Å, half of the Co1–Co2 pairs at 5.44 Å and half of the Co3–Co4 pairs at 5.64 Å", "energy_meV_per_magnetic_atom": -2.2}, {"order": "spins opposed in none of the Co2–Co4 pairs at 2.42 Å, all of the Co1–Co3 pairs at 2.42 Å, none of the Co1–Co2 pairs at 5.44 Å and all of the Co3–Co4 pairs at 5.64 Å", "energy_meV_per_magnetic_atom": -1.4}, {"order": "parallel spins", "energy_meV_per_magnetic_atom": 0}]}, "ground_state": {"method": "r²SCAN+U", "program": "dft", "energy_above_hull_meV_per_atom": 17}, "notes_on_the_results": {"notes": ["By their coarse meshes of k-points, the list's energies can be several meV off.", "The crystal's structure is within 0.1 Å of space group Pm.", "The crystal's relaxation began in space group Pm with 20 atoms in the primitive cell, and didn't keep that symmetry.", "The magnetic order is undecided, since the lowest states are too close to rank with confidence. One of them has a net moment of 2.0 μB per formula unit, and the values are for another. Spins are opposed in all of the Co1–Co3 pairs at 2.43 Å and in all of the Co2–Co4 pairs at 2.43 Å.", "This is the lowest state found from 45 collinear starts. The list's distances and energies, per Co, are from rougher runs with fewer k-points, on the structure relaxed from parallel spins. With the two compared states relaxed and with the full k-points, this state lies 3.4 meV per Co below parallel spins. In the rougher runs, an opposed order at −1.4 meV per Co has a gap in r²SCAN+U that is 0.18 eV narrower than parallel spins'. The list leaves out further states, from −1.4 up.", "The electrons with a U may settle in several states, and this is the lowest that a search found in this cell. The orbitals with a U have less symmetry than the starting structure, and the atoms were free to follow."]}}